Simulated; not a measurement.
{"fragment": "H2", "formula": "H2", "covered_by": "CH3*, 7 in the cell, or 6.9 a nm²", "face": "Ru(0001)", "about": "Part of a network of reactions for the thermal atomic layer deposition of Ru on itself. The slab was cut from the crystal at rev-vdW-DF2's lattice (a = 2.711, c = 4.276 Å), and is 6.4 Å thick, with its lowest 50% of atoms held. In rev-vdW-DF2's tests of this slab with Cl, CO and an adatom, a finer k-mesh than the energies' moved an energy of adsorption by up to 0.01 eV (0.5%), a wider cell (where the site was the same) by 0.01 eV (0.6%), and more held layers by 0.07 eV (3.3%), where the percentages are of those energies' mean size.", "method": "Plane-wave PAW DFT in our DFT code. rev-vdW-DF2 made the structures and vibrations, from starts that learned potentials proposed, and r²SCAN+rVV10, optB88-vdW and RPBE are single points on those structures. optB88-vdW is close kin to rev-vdW-DF2, so their agreement shows little. RPBE has no dispersion, so it binds large fragments too weakly, to the slab and to each other. A star marks what is adsorbed. Energies are electronic, with no zero-point energy unless they say so. PET-MAD ran with D3 dispersion. The slab is Ru64, with its lowest 32 atoms held, in a cell of 1.02 nm² by 22.5 Å, with a dipole correction. Its k-mesh is 2×2 shifted for structures and 3×3 shifted for energies, which are extrapolated from a Gaussian smearing of 0.2 eV. Each energy had a search for lower electronic states. rev-vdW-DF2's also tested for a magnet, and the other methods have spin only where it found one. In a bond or a structure the slab's atoms are marked (s) and the layer's (l), and z is from the slab's highest atom under the layer alone. Atoms count as bonded within 1.22 times the sum of their covalent radii plus 0.1 Å, and hollows of different stacking aren't told apart. Wavenumbers are with the slab held still, so by the reduced mass the stretch of a bond to one of its atoms is too low, by up to about half where that atom is much the lighter. The layer is held still too, so the stretch of a heavy atom's bond to one of its light atoms can be several times too low. The layer's copies are spectators, and whatever the equation names is added to them. Every structure has that same count, which stay whole on the slab but are arranged anew, and its energy is taken against the layer alone, as its own search arranged it, which needn't be the lowest way. What is added can squeeze the spectators into the rest of a small cell, which can cost more than on a wide face at this coverage. Only a metal atom that is added, bare or in a complex, may bond to spectators, and not if one of its ligands is their like. Any other bond to one counts as another species, and so as another step. Whether such a layer would form, or last at a process's temperature, isn't tested here.", "the_layer_alone_in_rev-vdW-DF2": {"copies_by_their_bonds": {"C to 3 Ru": 4, "C to 1 Ru": 2, "C to 2 Ru": 1}}, "known_errors": ["Against 9 binding energies of H, O and small molecules on Ru, Rh and Ir, derived from measurements, the mean absolute error was 0.33 eV (29% of the mean size) in rev-vdW-DF2, 0.49 (43%) in r²SCAN+rVV10, 0.33 (29%) in optB88-vdW and 0.29 (25%) in RPBE. In rev-vdW-DF2, all of them were too strong. RPBE's error is mostly that of NH₃ and two alkanes, which it binds too weakly or not at all. In rev-vdW-DF2, 7 differences between them of over 0.2 eV (0.61 on average) were 25% off, and 100% had the right sign. So rev-vdW-DF2 missed our pass mark (0.2 eV and 25%, with differences under 50% off and 85% right in sign). Trends between faces are barely tested. No measured case had a halogen, a precursor or a large ligand, or was on Mo or a compound.", "That check is of clean faces. Among spectators only two values were checked, water's binding among O on Ru and CO's barrier to burning among O on Rh (with 0.44 of a layer, against the measured 0.5), and the mean absolute error was 0.18 eV (20% of the mean size) in rev-vdW-DF2, 0.33 (37%) in r²SCAN+rVV10, 0.18 (21%) in optB88-vdW and 0.27 (30%) in RPBE. These are too few for a pass.", "A lower arrangement may exist. A fragment that is no step's reactant has seldom had such a start.", "Of 161 random states and tops on covered faces, a search twice as long from another seed found one lower by over 0.1 eV for 29 (18%), by 1.12 eV at most, and only a higher one for 25. It found one for 1 of the 2 that had none.", "In 14 random cases with no spin in the narrower cells, VASP's r²SCAN+rVV10 gave the saddles' heights over their two ends within 0.008 eV of this program's on average (1.0% of their mean size), and 0.04 eV at worst."], "search": "The learned potential PET-MAD relaxed 56 starts, and then 32 changes to the lowest. The starts brought the free molecule down onto the layer or into a hole in it, or took its poses from the clean face, so a lower form may lie behind a barrier. Another learned potential relaxed the lowest again. DFT relaxed 4 of the proposed structures.", "reaction": "H2(g) → H2*", "its_energy_eV": {"covered": {"rev-vdW-DF2": -0.4, "r²SCAN+rVV10": -0.53, "optB88-vdW": -0.36, "RPBE": -0.1, "range": "0.43 eV, 124% of their mean size (0.17 eV without RPBE)", "signs": "agree"}, "clean": {"rev-vdW-DF2": -0.52, "r²SCAN+rVV10": -0.69, "optB88-vdW": -0.44, "RPBE": -0.28}}, "rise_from_the_clean_face_eV": {"rev-vdW-DF2": 0.12, "r²SCAN+rVV10": 0.16, "optB88-vdW": 0.08, "RPBE": 0.18, "range": "0.10 eV, 74% of their mean size (0.08 eV without RPBE)", "signs": "agree"}, "entrance": "PET-MAD pressed the molecule through the layer onto the slab and lifted it off in several ways, and DFT relaxed only the highest point of the lowest one or two, with the height of its centre held and springs that keep its bonds from stretching far, which can raise it. A point whose layer then moved by over 0.8 Å is passed over, so the easiest way in may be lower. It lay 4.3 Å from the slab, and at 0.00 eV against the free molecule in rev-vdW-DF2. So no clear barrier over the gas was seen, but the potential may hide one further in.", "in_rev-vdW-DF2": {"bonded": "H to 1 Ru (×2)", "bonded_on_the_clean_face": "H to 1 Ru (×2)", "bonds_to_the_slab_Å": {"H1–Ru(s)": [1.73], "H2–Ru(s)": [1.74]}, "own_bonds_Å": {"H1–H2": 0.93}, "bader_charge_e": -0.08, "bader_charges_e": {"H1": -0.05, "H2": -0.03}, "work_function_eV": {"the_layer_alone": 4.08, "with_it": 4.18}, "wavenumbers_cm-1": "257 278 441 810 1707 2242", "to_the_nearest_spectators_Å": ["H1–H(l) 2.55", "H1–H(l) 2.56", "H2–H(l) 2.71"], "structure_Å": "H1 0.00 0.00 1.70; H2 0.82 0.43 1.63; Ru(s) 0.29 0.15 0.00; H(l) -2.43 0.66 2.10; H(l) -0.63 -2.45 2.10; H(l) 3.42 -0.15 2.10"}, "doubts": ["Some of these results are doubtful; see the notes after them."], "notes_on_the_results": {"doubts": ["On PET-MAD 9 of 40 starts of H2* on the clean face broke up, so it may split as it lands. Its state is only the lowest that stayed whole."]}, "run_times": ["a search for a fragment's layers with the learned potential PET-MAD (120 atoms): 2,572 s on 16 vCPUs (AMD EPYC).", "anneals by molecular dynamics, and relaxations with a learned potential, and not DFT (92 atoms): 92 s on one shared H100.", "relaxations with a learned potential, and not DFT, 2 runs (92 to 94 atoms): 1 to 2 s each on one shared H100.", "rev-vdW-DF2 relaxation of a slab in our DFT code, 8 runs (92 to 94 atoms): 46 to 222 s each on 16 vCPUs (AMD EPYC, Intel Xeon).", "rev-vdW-DF2 single point on a slab in our DFT code, with a search for lower electronic states, 6 runs (92 to 94 atoms): 49 to 613 s each on 16 vCPUs (AMD EPYC, Intel Xeon).", "a search for a fragment's poses with the learned potential PET-MAD (66 atoms): 158 s on 16 vCPUs (AMD EPYC).", "a search for a fragment's poses among spectators with the learned potential PET-MAD (94 atoms): 646 s on 16 vCPUs (AMD EPYC).", "r²SCAN+rVV10 single point on a slab in our DFT code, with a search for lower electronic states, 4 runs (92 to 94 atoms): 120 to 238 s each on 16 vCPUs (AMD EPYC).", "optB88-vdW single point on a slab in our DFT code, with a search for lower electronic states, 4 runs (92 to 94 atoms): 42 to 113 s each on 16 vCPUs (AMD EPYC, Intel Xeon).", "RPBE single point on a slab in our DFT code, with a search for lower electronic states, 4 runs (92 to 94 atoms): 34 to 125 s each on 16 vCPUs (AMD EPYC, Intel Xeon).", "rev-vdW-DF2 force constants of an adsorbate by finite differences in our DFT code (94 atoms): 142 s on 16 vCPUs (Intel Xeon).", "rev-vdW-DF2 relaxation with a molecule's height held in our DFT code, with the learned potential PET-MAD choosing the steps, 2 runs (94 atoms): 152 to 436 s each on 16 vCPUs (Intel Xeon)."]}